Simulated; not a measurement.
{"formula": "Sr2CaSn2", "space_group": "P4/mbm", "property": "relaxed structure and formation energy", "method": {"name": "r²SCAN", "program": "dft", "known_error": "On alloys and other crystals with few anions or none in our tests, it missed measured formation enthalpies by 0.05 eV per atom and volumes by 1.5% on average. Its competing phases and elements may have used any of our builds. Put on one zero, their energies agreed within 0.13 meV per atom in nine of ten, but about one magnetic run in fifty ended in another state."}, "notes": ["A learned potential took the relaxation's first steps, and DFT finished it. No distortion of lower symmetry was looked for, except any that an order of spins or orbitals brings, so the crystal may be unstable against one.", "The values with spin–orbit coupling rest on a further run, with no atom moved and the spins started along c. All the others leave it out.", "The hull is built from a list of measured and predicted phases of these elements, in the same method. Most of those were relaxed by a learned potential and then loosely by DFT, which in a few left the potential's cell as it was.", "The states at the Fermi level are averaged over about 0.1 eV.", "The formation energy is relative to fcc Sr (ferromagnetic in r²SCAN, unlike the real metal; the moments lower that metal by about 8 meV per Sr atom), fcc Ca and grey Sn.", "Our list of phases has no other structure of this formula, so none was compared.", "r²SCAN puts grey tin, the reference for Sn, about 0.1 eV per atom too far below white tin, the metal (against the real difference in Mehl et al., arXiv:2010.07168). So a metal's formation energy can be about 0.1 eV too high for each Sn atom, as our fit to measured intermetallics also finds, with a wide scatter. That changes its energy above the hull only where elemental Sn is a competing phase."], "caution": "Some of these results are doubtful; see the notes after them.", "values": {"formation_energy_eV_per_atom": -0.719, "energy_above_hull_meV_per_atom": 84, "cohesive_energy_eV_per_atom": 3.16, "band_gap_eV": 0.0, "states_at_fermi_level_per_eV_per_atom": 0.57, "unenhanced_sommerfeld_coefficient_mJ_per_K2_per_mol_of_atoms": 1.35, "density_g_per_cm3": 4.25, "volume_Å3_per_atom": 35.36, "magnetic_order": "ferromagnetic", "kind_of_order_is_decided_in_this_method": false, "net_moment_μB_per_formula_unit": 0.57, "formation_energy_with_spin_orbit_eV_per_atom": -0.722, "band_gap_with_spin_orbit_eV": 0.0, "dimensions_of_bonding": 3, "is_polar": false, "nearest_neighbours_Å": {"Sn–Sn": 2.93, "Ca–Sn": 3.38, "Sr–Sn": 3.48}, "neighbours": {"Sr": "6 Sn (2 at 3.48 and 4 at 3.52 Å) and 4 Ca at 3.99 Å", "Ca": "4 Sn at 3.38 Å and 8 Sr at 3.99 Å", "Sn": "1 Sn at 2.93 Å, 2 Ca at 3.38 Å and 6 Sr (2 at 3.48 and 4 at 3.52 Å)"}, "lowest_mixture_of_other_formulas": [{"formula": "SrCaSn", "space_group": "Pnma", "share_of_atoms": 0.6, "formation_energy_eV_per_atom": -0.808, "structure_is_from": "the Materials Project"}, {"formula": "SrSn", "space_group": "Cmcm", "share_of_atoms": 0.4, "formation_energy_eV_per_atom": -0.795, "structure_is_from": "the Materials Project"}], "energy_above_that_mixture_meV_per_atom": 84}, "structure": {"cell": {"a": 8.513, "c": 4.88}, "sites": [["Sr", "4g", 0.1722, 0.6722, 0], ["Ca", "2b", 0, 0, 0.5], ["Sn", "4h", 0.3782, 0.8782, 0.5]], "relaxed_in": "r²SCAN", "before_relaxation": {"source": "a calculated one from the Alexandria database", "space_group": "P4/mbm", "cell": {"a": 8.487, "c": 4.934}, "sites": [["Sr", "4g", 0.1696, 0.6696, 0], ["Ca", "2b", 0, 0, 0.5], ["Sn", "4h", 0.3746, 0.8746, 0.5]]}}, "notes_on_the_results": {"notes": ["The magnetic order is undecided, since a rougher run with opposed spins, which are slight within the atomic spheres, ended near or below parallel spins and wasn't followed up. DFT often gives a metal weak moments that the real one lacks, so this one's may not be real.", "Its states at the Fermi level have no value with spin–orbit coupling, since the ground state and the further runs with it and without it don't all have the same net moment, which may or may not be the coupling's doing."]}, "run_times": {"relaxation_and_ground_state": ["The learned potential PET-MAD, first guess at the structure, which DFT may not use (10 atoms): 13 s on 4 vCPUs (AMD EPYC).", "r²SCAN single point, 7 runs (10 atoms): from 15 s (90 k-points, light settings) to 38 s (126 k-points, spin-polarised, light settings) on 4 vCPUs (Intel Xeon), summing to 3.2 min.", "r²SCAN single point, 3 runs (20 atoms, spin-polarised, light settings): from 8 s to 23 s (both of those: 54 k-points) on 16 vCPUs, summing to 43 s.", "r²SCAN relaxation, 4 runs (10 atoms): from 8 s (128 k-points, 5 steps) to 19 s (128 k-points, spin-polarised, 6 steps) on 16 vCPUs, summing to 56 s.", "r²SCAN single point with band energies (10 atoms, 250 k-points, bands at 74 k-points, spin-polarised): 26 s on 16 vCPUs (Intel Xeon).", "r²SCAN single point with density of states (10 atoms, 54 k-points, 432-point k-mesh for the density of states, spin-polarised): 15 s on 16 vCPUs (Intel Xeon).", "r²SCAN+SOC single point with density of states (10 atoms, 54 k-points, 432-point k-mesh for the density of states): 46 s on 16 vCPUs (Intel Xeon).", "Together these used 63 vCPU-minutes."]}}